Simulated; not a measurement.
{"step": "Ni(iPr-dad)2* → Ni(iPr-dad)* + iPr-dad*", "abbreviations": {"iPr-dad": "1,4-diisopropyl-1,4-diazabutadiene, C8H16N2"}, "face": "NiAl(110)", "about": "Part of a network of reactions for the thermal atomic layer deposition of NiAl on itself. The slab was cut from the crystal at rev-vdW-DF2's lattice (a = 2.881 Å), and is 6.2 Å thick, with its lowest 50% of atoms held and Al and Ni outermost. In rev-vdW-DF2 it had the lowest surface energy of 8 endings of 5 low-index faces that aren't polar, each in its smallest cell, at chemical potentials midway between those of the film's equilibria with its two neighbouring solids. In rev-vdW-DF2's tests of this slab with Cl, CO and an adatom, a finer k-mesh than the energies' moved an energy of adsorption by up to 0.02 eV (1.2%), a wider cell (where the site was the same) by 0.01 eV (1.1%), and more held layers by 0.04 eV (2.9%), where the percentages are of those energies' mean size.", "method": "Plane-wave PAW DFT in our DFT code. rev-vdW-DF2 made the structures and vibrations, from starts that learned potentials proposed, and r²SCAN+rVV10, optB88-vdW and RPBE are single points on those structures. optB88-vdW is close kin to rev-vdW-DF2, so their agreement shows little, and RPBE has no dispersion, so it binds large fragments too weakly. A star marks what is adsorbed. Each fragment is alone in its cell on a clean face, where a film that grows is crowded and rough. Energies are electronic, with no zero-point energy unless they say so. The slab is Al56Ni56, with its lowest 56 atoms held, in a cell of 1.64 nm² by 30 Å, with a dipole correction. Its k-mesh is 2×2 shifted for structures and 3×3 for energies, which are extrapolated from a Gaussian smearing of 0.2 eV. Each energy had a search for lower electronic states. rev-vdW-DF2's also tested for a magnet, and the other methods have spin only where it found one. Wavenumbers are with the slab held still, so by the reduced mass the stretch of a bond to one of its atoms is too low, by up to about half where that atom is much the lighter. Reactants and products are each at their lowest found, and apart, from runs that aren't among those timed here. For a metal complex that any cycle doses, a whole silane, H2, O2, O3 and N2O, that is only among the forms in which it lands from the gas. Free molecules and solids were relaxed in rev-vdW-DF2 too, in cells and meshes of their own, and each method has one cutoff for them and the slab. Atoms count as bonded within 1.22 times the sum of their covalent radii plus 0.1 Å, and hollows of different stacking aren't told apart.", "search": "The learned potential PET-MAD began 64 scans, and refined the lowest. Another learned potential climbed from 32 copies of the lowest tops. DFT tried 1 of the lowest paths, and a lower one may exist. Moves between sites and conformers are taken to be faster than the step. One calculator jumped between all these structures, which is the likely cause of any warning on its trajectory's energy.", "known_errors": ["Against 15 barriers of small molecules on Ru, Rh, Ir and NiAl, derived from measurements (three are those of functionals that match molecular beams, one of them RPBE), the mean absolute error was 0.41 eV (46% of the mean size) in rev-vdW-DF2, 0.50 (55%) in r²SCAN+rVV10, 0.35 (39%) in optB88-vdW and 0.16 (18%) in RPBE. On average rev-vdW-DF2 put the 7 from the gas 0.56 eV (77%) too low, the 5 splittings on the surface 0.29 eV (31%) too low and the 3 recombinations 0.28 eV (22%) too high. In rev-vdW-DF2, 29 differences between them of over 0.2 eV (0.87 on average) were 58% off, and 86% had the right sign. So rev-vdW-DF2 missed our pass mark (0.2 eV and 25%, with differences under 50% off and 85% right in sign). RPBE met it. Trends between faces are barely tested. No measured case had a halogen, a precursor or a large ligand, or was on Mo or a silicide.", "In all 26 whole reactions that were checked against tabulated enthalpies (of metal halides, carbonyls and RuO₄), all four methods put the way from the gaseous precursor to the film too far uphill, by a mean 1.6 to 1.9 eV a molecule (47% to 57% of the mean size). Their spread doesn't show this error, and how it's shared among the steps is unknown.", "A random 162 steps were searched again on PET-MAD alone, about three times as hard and from another seed. In rev-vdW-DF2 its top was over 0.1 eV lower (about 14% of a typical barrier) in 24, and that much higher in 11. Only 10 of the lower ones were converged saddles that lead to the products, and those were at most 0.5 eV lower.", "As a test of the program alone, VASP made r²SCAN+rVV10 single points on the same structures for 1099 steps of smaller fragments without spin. Its barriers differed from our DFT code's by a mean 0.004 eV (0.6% of their mean size), and by at most 0.03."], "outcome": "The top is a saddle that was converged on DFT's forces, with a negative curvature along its mode. DFT relaxations from its two sides gave the structures before and after it. Those could stop at 0.05 eV/Å, so either may be a shelf and no true minimum. It's the highest point of a path of several stages, not all of which DFT followed. The reactants are still whole on both sides of this saddle, so it only changes how they're bound. A further search went on from there towards the products, and its top lies 0.27 eV lower in rev-vdW-DF2.", "reaction_energy_eV": {"rev-vdW-DF2": -1.0, "r²SCAN+rVV10": -0.99, "optB88-vdW": -0.93, "RPBE": -1.2, "range": "0.27 eV, 26% of their mean size (0.07 eV without RPBE)", "signs": "agree"}, "in_rev-vdW-DF2": {"apart": {"Ni(iPr-dad)2*": "Ni to 2 Al and 1 Ni; N to 1 Al (×2); C to 1 Ni", "Ni(iPr-dad)*": "Ni to 2 Al and 2 Ni", "iPr-dad*": "N to 1 Al and 1 Ni; C to 1 Ni; N to 1 Al"}, "along_the_path": {"before": {"eV_against_the_top_on_the_structures_mesh": -0.18, "parting_Ni1–N43_Å": 1.9, "bonded": "C to 1 Ni; N to 1 Al"}, "top": {"eV_against_the_top_on_the_structures_mesh": 0.0, "parting_Ni1–N43_Å": 1.9, "bonded": "C to 1 Ni; N to 1 Al"}, "after": {"eV_against_the_top_on_the_structures_mesh": -0.23, "parting_Ni1–N43_Å": 1.92, "bonded": "C to 1 Ni (×2); N to 1 Al and 1 Ni"}}, "at_the_top": {"bonds_to_the_slab_Å": {"C15–Ni(s)": [2.1], "N17–Al(s)": [1.88]}, "own_bonds_Å": {"C2–C6": 1.52, "C6–C8": 1.53, "Ni1–N12": 1.9, "C6–N12": 1.49, "N12–C13": 1.32, "C13–C15": 1.44, "C15–N17": 1.43, "N17–C18": 1.48, "C18–C20": 1.53, "C18–C24": 1.52, "C28–C32": 1.53, "C32–C34": 1.53, "Ni1–N38": 1.98, "C32–N38": 1.47, "N38–C39": 1.31, "C39–C41": 1.43, "Ni1–N43": 1.9, "C41–N43": 1.31, "N43–C44": 1.47, "C44–C46": 1.53, "C44–C50": 1.53}, "bader_charge_e": -0.7, "bader_charges_e": {"Ni1": 0.74, "C2": 0.01, "C6": 0.31, "C8": 0.02, "N12": -1.16, "C13": 0.51, "C15": 0.2, "N17": -1.32, "C18": 0.35, "C20": 0.01, "C24": 0.01, "C28": 0.03, "C32": 0.35, "C34": 0.02, "N38": -1.06, "C39": 0.55, "C41": 0.53, "N43": -1.07, "C44": 0.33, "C46": 0.01, "C50": 0.01}, "work_function_eV": {"clean": 4.87, "with_it": 3.44}, "d_band_centre_of_the_bonded_atoms_when_clean_eV": -1.54, "moment_of_the_cell_μB": 0.98, "largest_move_of_a_slab_atom_Å": 0.26, "wavenumbers_cm-1": "21i 35 39 43 50 60 69 73 77 82 88 93 105 111 124 129 140 146 158 169 184 203 212 214 220 227 240 243 250 260 262 278 304 310 334 347 361 368 376 386 391 401 422 450 473 481 495 518 553 568 601 693 696 790 799 817 833 848 861 866 874 886 899 902 905 914 922 922 924 932 937 955 1002 1002 1051 1091 1093 1097 1098 1109 1109 1128 1136 1145 1148 1151 1152 1175 1242 1264 1287 1288 1290 1297 1306 1310 1324 1333 1334 1342 1344 1346 1351 1360 1361 1364 1368 1387 1415 1420 1421 1424 1424 1426 1430 1432 1435 1439 1441 1442 1447 1449 1450 1458 1460 1492 1538 2668 2832 2844 2912 2918 2924 2924 2925 2928 2941 2946 2949 2953 2976 2978 2985 2986 2988 2990 2994 2997 3002 3004 3005 3008 3008 3012 3019 3029 3030 3038 3081"}}, "notes": ["Ni(iPr-dad)2* is taken as it lands from the gas, with no full bond from its Ni to the slab. A form with one may be much lower, and may be the one in which it lands on another face.", "In RPBE the reactant lies above the free molecule at this structure, so that method's rates here mean little."], "run_times": ["a search for a fragment's poses with the learned potential PET-MAD (165 atoms): 1,870 s on 16 vCPUs (AMD EPYC).", "a search for a step's saddles with the learned potential PET-MAD, 2 runs (165 atoms): 2,036 to 10,617 s each on 16 vCPUs (AMD EPYC).", "rev-vdW-DF2 search for a saddle and its ends in our DFT code, with the learned potential PET-MAD choosing the steps, 2 runs (165 atoms): 1,610 to 4,808 s each on 16 vCPUs (AMD EPYC).", "rev-vdW-DF2 relaxation of a slab in our DFT code (112 atoms): 39 s on 16 vCPUs (AMD EPYC).", "rev-vdW-DF2 single point on a slab in our DFT code, with a search for lower electronic states, 2 runs (112 atoms): 67 to 851 s each on 16 vCPUs (AMD EPYC).", "r²SCAN+rVV10 single point on a slab in our DFT code, with a search for lower electronic states (112 atoms): 579 s on 16 vCPUs (Intel Xeon).", "optB88-vdW single point on a slab in our DFT code, with a search for lower electronic states (112 atoms): 89 s on 16 vCPUs (Intel Xeon).", "RPBE single point on a slab in our DFT code, with a search for lower electronic states (112 atoms): 77 s on 16 vCPUs (AMD EPYC).", "searches for saddles and their ends with a learned potential, and not DFT (165 atoms): 16 s on one shared H100.", "rev-vdW-DF2 single point on a slab in our DFT code, with a search for lower electronic states (165 atoms): 356 s on 32 vCPUs (AMD EPYC).", "r²SCAN+rVV10 single point on a slab in our DFT code, with a search for lower electronic states (165 atoms): 1,254 s on 32 vCPUs (Intel Xeon).", "optB88-vdW single point on a slab in our DFT code, with a search for lower electronic states (165 atoms): 284 s on 32 vCPUs (AMD EPYC).", "RPBE single point on a slab in our DFT code, with a search for lower electronic states (165 atoms): 187 s on 32 vCPUs (AMD EPYC).", "rev-vdW-DF2 force constants of an adsorbate by finite differences in our DFT code, 9 runs (165 atoms): 1,827 to 4,724 s each on 16 vCPUs (AMD EPYC, Intel Xeon)."]}